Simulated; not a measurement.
{"formula": "Ga2SiO4F2", "space_group": "Pnma", "property": "relaxed structure and formation energy", "method": {"name": "r²SCAN", "program": "dft", "known_error": "On oxides and halides in our tests, it missed measured formation enthalpies by 0.07 eV per atom and volumes by 1% on average. Its competing phases and elements may have used any of our builds. Put on one zero, their energies agreed within 0.13 meV per atom in nine of ten, but about one magnetic run in fifty ended in another state."}, "notes": ["A learned potential took the relaxation's first steps, and DFT finished it. No distortion of lower symmetry was looked for, except any that an order of spins or orbitals brings, so the crystal may be unstable against one.", "The hull is built from a list of measured and predicted phases of these elements, in the same method. Most of those were relaxed by a learned potential and then loosely by DFT, which in a few left the potential's cell as it was.", "A label such as O1 counts that element's sites, in the structure's order.", "Our list of phases has no other structure of this formula, so none was compared.", "The gap in r²SCAN is typically 20 to 30% too narrow, by our tests."], "structure": {"cell": {"a": 9.043, "b": 8.64, "c": 4.748}, "sites": [["Ga", "8d", 0.1287, 0.0843, 0.0992], ["Si", "4c", 0.4388, 0.25, 0.8965], ["O", "4c", 0.0269, 0.25, 0.3008], ["O", "4c", 0.2593, 0.25, 0.9556], ["O", "8d", 0.0111, 0.5954, 0.2172], ["F", "8d", 0.2483, 0.5648, 0.918]], "relaxed_in": "r²SCAN", "before_relaxation": {"source": "a guess, made by putting other elements into another crystal's structure, and relaxing or resizing it with learned potentials", "space_group": "Pnma", "cell": {"a": 9.039, "b": 8.654, "c": 4.753}, "sites": [["Ga", "8d", 0.1288, 0.0842, 0.0991], ["Si", "4c", 0.4391, 0.25, 0.8963], ["O", "4c", 0.0277, 0.25, 0.3016], ["O", "4c", 0.2594, 0.25, 0.9556], ["O", "8d", 0.011, 0.5954, 0.2175], ["F", "8d", 0.2477, 0.5651, 0.9176]]}}, "values": {"formation_energy_eV_per_atom": -2.654, "energy_above_hull_meV_per_atom": 0, "cohesive_energy_eV_per_atom": 5.26, "band_gap_eV": 4.9, "gap_is_direct": true, "least_direct_gap_eV": 4.9, "density_g_per_cm3": 4.83, "volume_Å3_per_atom": 10.3, "magnetic_order": "none", "dimensions_of_bonding": 3, "is_polar": false, "nearest_neighbours_Å": {"Si–O": 1.64, "Ga–F": 1.89}, "neighbours": {"Ga": "2 F at 1.89 Å and 4 O at 1.95 to 1.98 Å [GaF₂O₄ octahedron, angles 84 to 101°]", "Si": "4 O (1 at 1.64 and 3 at 1.65 Å) [SiO₄ tetrahedron]", "O1": "1 Si at 1.64 Å and 2 Ga at 1.95 Å", "O2": "1 Si at 1.65 Å and 2 Ga at 1.98 Å", "O3": "1 Si at 1.65 Å and 2 Ga at 1.96 and 1.97 Å", "F": "2 Ga at 1.89 Å (140° apart)"}, "shortest_distances_of_other_pairs_Å": {"Ga–Ga": 2.86, "Ga–Si": 3.25}, "lowest_mixture_of_other_formulas": [{"formula": "Ga2O3", "space_group": "C2/m", "share_of_atoms": 0.37, "formation_energy_eV_per_atom": -2.087, "structure_is_from": "the Materials Project"}, {"formula": "SiO2", "space_group": "P3_221", "share_of_atoms": 0.333, "formation_energy_eV_per_atom": -3.021, "structure_is_from": "the Materials Project"}, {"formula": "GaF3", "space_group": "R-3c", "share_of_atoms": 0.296, "formation_energy_eV_per_atom": -2.903, "structure_is_from": "the Materials Project"}], "energy_above_that_mixture_meV_per_atom": -14}, "notes_on_the_results": {"notes": ["Through its 4 O and 2 F, Ga shares edges with 2 Ga, and corners with 2 Ga (Ga–F–Ga 140°) and 4 Si. Through its 4 O, Si shares corners with 8 Ga.", "The formation energy is relative to α-Ga, diamond Si, O₂ molecules and F₂ molecules.", "The relaxed crystal is itself among the listed phases, one built by analogy with a form of Al₂SiO₄F₂.", "No moments survive from a start with parallel spins.", "The band gap is direct, at Γ."]}, "run_times": {"relaxation_and_ground_state": ["The learned potential PET-MAD, first guess at the structure, which DFT may not use (36 atoms): 12 s on 4 vCPUs (AMD EPYC).", "r²SCAN single point (36 atoms, 24 k-points, spin-polarised): 27 s on 4 vCPUs (AMD EPYC).", "r²SCAN single point (36 atoms, 108 k-points): 15 s on 16 vCPUs (AMD EPYC).", "r²SCAN relaxation (36 atoms, 24 k-points, 4 steps): 12 s on 16 vCPUs (AMD EPYC).", "r²SCAN single point with band energies (36 atoms, 24 k-points, bands at 52 k-points): 16 s on 16 vCPUs (AMD EPYC).", "r²SCAN single point with band energies (36 atoms, 24 k-points, bands at 4 k-points): 16 s on 4 vCPUs (AMD EPYC).", "Together these used 15 vCPU-minutes."]}}